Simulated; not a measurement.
{"formula": "BaTiSeS2", "space_group": "C222_1", "property": "plasma frequency and Fermi velocity", "method": {"name": "r²SCAN", "program": "The DFT code and BoltzTraP2 26.3.1", "known_error": "In our tests on 28 metals, its plasma frequencies missed the measured ones by 13% in the median and were mostly too high, most of all in the magnets Fe and FeSn, at 1.7 and 2.6 times the measured."}, "caution": "Some of these results are doubtful; see the notes after them.", "structure": {"cell": {"a": 6.882, "b": 12.017, "c": 5.902}, "sites": [["Ba", "4b", 0, 0.1681, 0.25], ["Ti", "4a", 0.5408, 0, 0], ["Se", "4b", 0, 0.6745, 0.25], ["S", "8c", 0.2469, 0.4243, 0.261]], "relaxed_in": "r²SCAN", "starting_structure": "a calculated one, made by putting other elements into a structure from the Materials Project or the Crystallography Open Database and relaxing it with the learned potential PET-OMat"}, "values": {"plasma_frequency_eV": null, "rms_fermi_velocity_1e5_m_per_s": null, "resistivity_times_mean_free_path_1e-16_ohm_m2": null}, "ground_state": {"method": "r²SCAN", "program": "dft", "energy_above_hull_meV_per_atom": 9, "magnetic_order": "none"}, "notes_on_the_results": {"notes": ["BoltzTraP2 interpolated the bands from 381 irreducible k-points. The sums over the Fermi surface are at 300 K, without spin–orbit coupling. The plasma frequency is Drude's, unscreened. All electrons are taken to have one mean free path λ, which isn't calculated. Correlations that make electrons heavier are left out. The figures below failed a check, so they are only a guide, and aren't given as values.", "The plasma frequency is 0.19 eV along c, 0.16 along b and 0.14 along a, with a root mean square of 0.17. The root-mean-square velocity is 1.85 × 10⁵ m/s. On their own k-mesh, these sums have 0.008 states per eV and atom at the Fermi level.", "The resistivity times λ is 2900 × 10⁻¹⁶ Ω m² along c, 3600 along b and 4200 along a, with a harmonic mean of 3500. A product of over 999 isn't given as a value, since it is only rough, and the k-mesh's noise can make it far too low.", "With under 0.02 states per eV and atom at the Fermi level the sums are unsure, since the k-meshes may miss or misjudge such small pockets of carriers. The valence and conduction bands overlap by next to nothing, if at all, so the number of carriers depends strongly on the temperature.", "A plasma frequency under 0.2 eV may be mostly the k-mesh's noise.", "The remaining notes are on the crystal's structure and ground state.", "The ground state's bands, in r²SCAN, touch or overlap only slightly, and that functional can close a real gap."]}, "run_times": {"this_property": ["r²SCAN single point with band energies, 5 runs (10 atoms, 200 k-points): from 15 s (bands at 60 k-points) to 27 s (bands at 381 k-points) on 16 vCPUs (AMD EPYC), summing to 98 s.", "BoltzTraP2, band interpolation and Boltzmann transport, 3 runs (10 atoms): from 2 s (4 bands, 60 irreducible k-points) to 3 s (5 bands, 381 irreducible k-points) on 4 vCPUs (AMD EPYC), summing to 8 s.", "Together these used 27 vCPU-minutes."]}}